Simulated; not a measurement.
{"formula": "CsLiCd3O4", "space_group": "Cm", "property": "spin–orbit splittings at the band edges", "method": {"name": "r²SCAN with spin–orbit coupling", "program": "dft", "known_error": "In our tests on 11 semiconductors with no atom heavier than tellurium, r²SCAN's split-off energies were typically 5% under the measured ones (in Carrier and Wei, arXiv:cond-mat/0403409), while its gaps are usually too narrow, and its spin splittings have had only one test against measurement (Sakano et al., arXiv:1205.3005)."}, "notes": ["The bands, and so the gap, were made self-consistent with spin–orbit coupling, with no atom moved.", "The remaining notes are on the crystal's structure and ground state.", "The gap of an oxide of Zn, Cd, In or tetravalent Sn in r²SCAN is often half the real one."], "values": {"r²SCAN_gap_without_the_coupling_eV": 1.43, "r²SCAN_gap_with_the_coupling_eV": 1.43, "valence_top_at": "Γ", "conduction_bottom_at": "Γ", "valence_spin_splitting_meV": 2, "valence_spin_splitting_coefficient_α_eV_Å": "under 0.05", "conduction_spin_splitting_meV": 0, "conduction_spin_splitting_coefficient_α_eV_Å": "under 0.05"}, "structure": {"cell": {"a": 12.158, "b": 3.786, "c": 8.543, "beta": 132.99}, "sites": [["Cs", "2a", 0, 0, 0], ["Li", "2a", 0.1999, 0, 0.5975], ["Cd", "2a", 0.3796, 0, 0.2205], ["Cd", "2a", 0.6295, 0, 0.779], ["Cd", "2a", 0.7969, 0, 0.4592], ["O", "2a", 0.2503, 0, 0.868], ["O", "2a", 0.3953, 0, 0.636], ["O", "2a", 0.6215, 0, 0.4775], ["O", "2a", 0.7636, 0, 0.1758]], "relaxed_in": "r²SCAN", "starting_structure": "a calculated one, made by putting other elements into a structure from the Materials Project or the Crystallography Open Database and relaxing it with the learned potential PET-OMat"}, "ground_state": {"method": "r²SCAN", "program": "dft", "energy_above_hull_meV_per_atom": 15, "magnetic_order": "none"}, "notes_on_the_results": {"notes": ["Without the coupling, neither edge is a threefold level that lies clear of the other bands, so no split-off energy is given.", "Spins at the valence edge: the band's two branches lie 2.3 meV apart. The edge lies 0.048 Å⁻¹ from Γ, where time reversal makes them meet, and under 1 meV higher than the band there. Near Γ they have no splitting that is linear in k, or one with a coefficient under 0.05 eV Å. The fit gives about 0.040, which is too small to be resolved here.", "Spins at the conduction edge: the band's two branches lie within 1 meV of each other. Near Γ they have no splitting that is linear in k, or one with a coefficient under 0.05 eV Å. The fit gives about 0.016, which is too small to be resolved here."]}, "run_times": {"this_property": ["r²SCAN+SOC single point with band energies (9 atoms, 72 k-points, with a search for the band edges over many further k-points): 30 s on 16 vCPUs (Intel Xeon)."]}}